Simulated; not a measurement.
{"formula": "La2Hf2O7", "space_group": "Fd-3m", "property": "relaxed structure and ground state", "method": {"name": "B3LYP", "program": "dft", "in_general": "The crystal is relaxed with density functional theory in a plane-wave PAW code, using B3LYP, a hybrid functional that was fitted to molecules, with a fifth of exact exchange, with spin. DFT starts from a learned potential's guess (PET-MAD or PET-OMat) where that lies near the starting structure, and from the starting structure too where the guess goes far. A few collinear magnetic orders are tried wherever a moment survives, and the relaxation keeps the starting symmetry unless such an order lowers it. All this is at 0 K, for perfectly ordered crystals, without zero-point energy, spin–orbit coupling, a Hubbard U or long-range dispersion forces. Here r²SCAN relaxes each crystal first and searches its magnetic orders. B3LYP then relaxes it again on a coarser k-mesh, and its energy is corrected to the usual mesh by the change that r²SCAN shows between the two. In HSE06, where we tested it, that leaves an error of about 2 meV per atom in an insulator, and up to 20 in a metal. Where both functionals give a crystal no moments and a gap of over 0.15 eV, and r²SCAN shows that the coarser mesh displaces its structure, that is corrected in the same way."}, "structure": {"origin_choice": 2, "cell": {"a": 10.861}, "sites": [["La", "16c", 0, 0, 0], ["Hf", "16d", 0.5, 0.5, 0.5], ["O", "8a", 0.125, 0.125, 0.125], ["O", "48f", 0.4205, 0.125, 0.125]], "relaxed_in": "B3LYP", "starting_structure": "a calculated one from the Materials Project", "before_relaxation": {"space_group": "Fd-3m", "origin_choice": 2, "cell": {"a": 10.739}, "sites": [["La", "16c", 0, 0, 0], ["Hf", "16d", 0.5, 0.5, 0.5], ["O", "8a", 0.125, 0.125, 0.125], ["O", "48f", 0.4205, 0.125, 0.125]]}}, "values": {"volume_Å3_per_atom": 14.56, "density_g_per_cm3": 7.74, "formation_energy_eV_per_atom": -3.886, "band_gap_eV": 6.32, "least_direct_gap_eV": 6.33, "magnetic_order": "none"}, "notes_on_the_results": {"notes": ["Relaxed La₂Hf₂O₇: space group Fd-3m, 22 atoms in the primitive cell, 14.56 Å³ per atom, 7.74 g/cm³", "Neighbours: La has 8 O (2 at 2.35 and 6 at 2.67 Å, the nearest two 180° apart). Hf has 6 O at 2.11 Å [HfO₆ octahedron, angles 84 to 96°]. O1 has 4 La at 2.35 Å. O2 has 2 Hf at 2.11 Å (132° apart) and 2 La at 2.67 Å. The shortest La–La distance is 3.84 Å, La–Hf 3.84 Å and Hf–Hf 3.84 Å.", "Formation energy: −3.886 eV per atom, from double hcp La (space group P6_3/mmc), hcp Hf (space group P6_3/mmc) and O₂ molecules.", "Magnetism: no moments.", "r²SCAN had relaxed the crystal to 14.21 Å³ per atom.", "Band gap (B3LYP): 6.32 eV, indirect, from Γ to a point near k = (0.89, 0, 0). The least direct gap is 6.33 eV, at Γ. On this structure r²SCAN's gap is 4.70 eV, and its least direct gap is 4.76 eV. Here k is in the reciprocal axes of the conventional cell."]}, "run_times": {"this_calculation": ["The learned potential PET-MAD, first guess at the structure, which DFT may not use (22 atoms): 8 s on 4 vCPUs (AMD EPYC).", "r²SCAN single point, 4 runs (22 atoms): from 8 s (2×2×2 k-mesh) to 32 s (5×5×5 k-mesh) on 4 vCPUs, summing to 66 s.", "r²SCAN relaxation (22 atoms, 3×3×3 k-mesh, 5 steps): 10 s on 4 vCPUs (Intel Xeon Platinum 8488C).", "B3LYP relaxation (22 atoms, 2×2×2 k-mesh, 5 steps): 22 s on 16 vCPUs (AMD EPYC).", "r²SCAN single point with band energies, 3 runs (22 atoms, 3×3×3 k-mesh): from 12 s (bands at 5 k-points) to 18 s (bands at 21 k-points) on 4 vCPUs (Intel Xeon), summing to 46 s.", "B3LYP single point with band energies (22 atoms, 16 k-points, bands at 1 k-point): 19 s on 16 vCPUs (AMD EPYC).", "Together these used 20 vCPU-minutes."]}}